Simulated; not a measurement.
{"formula": "LiYO2", "space_group": "Pnma", "property": "relaxed structure and formation energy", "method": {"name": "r²SCAN", "program": "dft", "known_error": "On oxides and halides in our tests, it missed measured formation enthalpies by 0.07 eV per atom and volumes by 1% on average. Its competing phases and elements may have used any of our builds. Put on one zero, their energies agreed within 0.13 meV per atom in nine of ten, but about one magnetic run in fifty ended in another state."}, "notes": ["A learned potential took the relaxation's first steps, and DFT finished it. No distortion of lower symmetry was looked for, except any that an order of spins or orbitals brings, so the crystal may be unstable against one.", "The hull is built from a list of measured and predicted phases of these elements, in the same method. Most of those were relaxed by a learned potential and then loosely by DFT, which in a few left the potential's cell as it was.", "In our tests the cohesive energies of 22 transition metals missed by 0.4 eV per atom on average, and a compound carries its elements' errors in proportion.", "A label such as O1 counts that element's sites, in the structure's order.", "The formation energy is relative to bcc Li, hcp Y (ferromagnetic in r²SCAN, unlike the real metal; the moments lower that metal by about 40 meV per Y atom) and O₂ molecules.", "The gap in r²SCAN is typically 20 to 30% too narrow, by our tests."], "structure": {"cell": {"a": 11.147, "b": 3.372, "c": 5.266}, "sites": [["Li", "4c", 0.0668, 0.25, 0.0956], ["Y", "4c", 0.3597, 0.25, 0.0449], ["O", "4c", 0.0268, 0.25, 0.7421], ["O", "4c", 0.2051, 0.25, 0.3058]], "relaxed_in": "r²SCAN", "before_relaxation": {"source": "a calculated one from the Open Quantum Materials Database", "space_group": "Pnma", "cell": {"a": 11.169, "b": 3.376, "c": 5.278}, "sites": [["Li", "4c", 0.0661, 0.25, 0.0989], ["Y", "4c", 0.3597, 0.25, 0.047], ["O", "4c", 0.026, 0.25, 0.7434], ["O", "4c", 0.2059, 0.25, 0.3088]]}}, "values": {"formation_energy_eV_per_atom": -3.174, "energy_above_hull_meV_per_atom": 0, "cohesive_energy_eV_per_atom": 6.02, "band_gap_eV": 5.31, "gap_is_direct": false, "least_direct_gap_eV": 5.34, "density_g_per_cm3": 4.29, "volume_Å3_per_atom": 12.37, "magnetic_order": "none", "dimensions_of_bonding": 3, "is_polar": false, "nearest_neighbours_Å": {"Li–O": 1.9, "Y–O": 2.2}, "neighbours": {"Li": "4 O (1 at 1.90, 1 at 1.91 and 2 at 2.16 Å, the nearest two 139° apart) [LiO₄ tetrahedron, uneven bonds, angles 99 to 139°]", "Y": "6 O at 2.20 to 2.40 Å [YO₆ octahedron, angles 82 to 99°]", "O1": "3 Li (1 at 1.91 and 2 at 2.16 Å) and 3 Y (2 at 2.35 and 1 at 2.40 Å)", "O2": "1 Li at 1.90 Å and 3 Y (1 at 2.20 and 2 at 2.23 Å)"}, "shortest_distances_of_other_pairs_Å": {"Li–Li": 2.46, "Li–Y": 2.98, "Y–Y": 3.37}, "lowest_mixture_of_other_formulas": [{"formula": "Y2O3", "space_group": "Ia-3", "share_of_atoms": 0.625, "formation_energy_eV_per_atom": -3.871, "structure_is_from": "the Materials Project"}, {"formula": "Li2O", "space_group": "Fm-3m", "share_of_atoms": 0.375, "formation_energy_eV_per_atom": -1.982, "structure_is_from": "the Materials Project"}], "energy_above_that_mixture_meV_per_atom": -11}, "measured": ["Measured on LiYO2 (phase not stated): density 4.12 g/cm³.", "Measured on LiYO2 (P21/c): volume 12.87 Å³/atom (diffraction)."], "notes_on_the_results": {"notes": ["Through its 4 O, Li shares edges with 2 Li and 3 Y, and corners with 2 Li (Li–O–Li 103°) and 6 Y. Through its 6 O, Y shares edges with 3 Li and 4 Y, and corners with 6 Li and 4 Y (Y–O–Y 127°).", "Another structure of this formula, one from the Materials Project in space group P2_1/c, lies 15 meV per atom above the crystal.", "The relaxed crystal is itself among the listed phases, one built by analogy with a form of LiDyO₂.", "No moments survive from a start with parallel spins.", "The band gap is indirect, from a point near k = (0, 0, 0.13) to Γ. At their nearest, the two edges' k-points lie 0.16 Å⁻¹ apart. The least direct gap lies at Γ. Here k is in the reciprocal axes of the conventional cell."]}, "run_times": {"relaxation_and_ground_state": ["The learned potential PET-MAD, first guess at the structure, which DFT may not use (16 atoms): 10 s on 4 vCPUs (AMD EPYC).", "r²SCAN single point, 2 runs (16 atoms): 12 s (48 k-points, spin-polarised) and 20 s (216 k-points) on 4 vCPUs (Intel Xeon).", "r²SCAN relaxation (16 atoms, 48 k-points, 5 steps): 17 s on 4 vCPUs (Intel Xeon).", "r²SCAN single point with band energies (16 atoms, 48 k-points, bands at 91 k-points): 8 s on 16 vCPUs (Intel Xeon).", "r²SCAN single point with band energies (16 atoms, 48 k-points, bands at 11 k-points): 14 s on 4 vCPUs (Intel Xeon).", "Together these used 7.0 vCPU-minutes."]}}